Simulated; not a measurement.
{"formula": "SrRh", "space_group": "Pnma", "property": "magnetic ordering temperature, exchange couplings and magnons", "method": {"name": "r²SCAN linear response, with a classical Monte Carlo", "program": "The DFT code and UppASD 6.0.2"}, "notes": ["The spins are turned slightly, with all the electrons free to relax, and the energy is mapped on E = −Σ J e·e over pairs of unit vectors, so a positive J favours parallel spins.", "The model leaves out anisotropy, which can hold a collinear order against a small gain.", "The Curie–Weiss temperature is much rougher than an ordering temperature, and can have the wrong sign where couplings compete.", "A coupling's neighbours are the number of such pairs that an atom of its first site has, on average."], "caution": "Some of these results are doubtful; see the notes after them.", "structure": {"cell": {"a": 8.5, "b": 4.511, "c": 5.717}, "sites": [["Sr", "4c", 0.1797, 0.25, 0.0913], ["Rh", "4c", 0.0218, 0.25, 0.5698]], "relaxed_in": "r²SCAN", "starting_structure": "a calculated one, made by putting other elements into a structure from the Materials Project or the Crystallography Open Database and relaxing it with the learned potential PET-OMat"}, "values": {"neel_temperature_K": null, "mean_field_temperature_K": null, "curie_weiss_temperature_K": 157, "model_keeps_the_order": false, "magnon_bandwidth_meV": null, "mean_spins_with_what_they_induce_μB": {"Rh": 0.22}, "chief_couplings": [{"pair": "Rh–Rh", "distance_Å": 2.42, "neighbours": 2, "spins": "parallel", "J_meV": 19.0}, {"pair": "Rh–Rh", "distance_Å": 4.51, "neighbours": 2, "spins": "parallel", "J_meV": 2.2}, {"pair": "Rh–Rh", "distance_Å": 4.72, "neighbours": 2, "spins": "half opposed", "J_meV": -0.42}]}, "ground_state": {"method": "r²SCAN", "program": "dft", "energy_above_hull_meV_per_atom": 2, "magnetic_order": "antiferromagnetic", "kind_of_order_is_decided_in_this_method": false}, "notes_on_the_results": {"notes": ["In this calculation it is a metal.", "All of one atom's couplings add up to: Rh +43.7 meV. In such a sum each counts as positive where it favours this order. The model fades them out between 12 and 24 Å, and each sum is of the faded ones, though the chief couplings are given whole. In the model, parallel spins lie 1.7 meV per spin above this order, with the structure held.", "Cooled in UppASD, the model ends in a spiral or canted state, 0.28 meV per spin below this order. That gain is 1.3% of the cooled state's energy. In that state the Rh–Rh pairs at 4.72 Å that are parallel in this order have a mean cosine of −0.02, and the Rh–Rh pairs at 4.72 Å that are opposed in this order have a mean cosine of −0.03.", "In a classical Monte Carlo (UppASD) the cooled state orders at 47 K, against 172 K in mean field. Since that state isn't the collinear order that was calculated, neither of its temperatures is given as a value. Moments this small change their size as they turn, which the model leaves out, so the temperatures may be wrong by a factor of two or more.", "The response is on a k-mesh of 275 points, with a smearing of 0.1 eV.", "A metal's distant couplings converge slowly. In our test on 142 metals of up to 16 atoms, by the force theorem, a k-mesh 1.5 times as fine, with the couplings faded out by 36 Å, changed the mean-field temperature by a median 1%. It changed those stiffnesses and magnon speeds that we would give as values by a median 3%, and one in ten by over 14%, and it reversed the order's stability against small turns in 9 of the metals.", "The remaining notes are on the crystal's structure and ground state.", "The magnetic order is undecided, since the lowest states are too close to rank with confidence. DFT often gives a metal weak moments that the real one lacks, so this one's may not be real."]}, "run_times": {"this_property": ["r²SCAN single point (16 atoms, 40 k-points, spin-polarised, light settings): 8 s on 16 vCPUs (AMD EPYC).", "r²SCAN single point with exchange couplings (16 atoms, 275 k-points, spin-polarised): 7.1 min on 60 vCPUs (Intel Xeon).", "UppASD, classical Heisenberg Monte Carlo temperature scan with the model's ground state (8 spins and 4,208 couplings per cell, supercells of some thousands of spins): 15 min on 2 vCPUs (AMD EPYC).", "Together these used 7.7 vCPU-hours."]}}